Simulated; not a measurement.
{"formula": "RbMnThSe3", "space_group": "Cmcm", "property": "relaxed structure and formation energy", "method": {"name": "r²SCAN+rVV10", "program": "our DFT code"}, "notes": ["A learned potential took the relaxation's first steps, and DFT finished it. No distortion of lower symmetry was looked for, except any that an order of spins or orbitals brings, so the crystal may be unstable against one.", "The values with spin–orbit coupling rest on a further run, with no atom moved and the spins started along c. All the others leave it out. In our tests on ThN and ThTe, the coupling raised the formation energy by 0.01 eV per atom in our DFT code, but by 0.06 and 0.03 in VASP.", "The hull is built from a list of measured and predicted phases of these elements, in the same method. Most of those were relaxed by a learned potential and then loosely by DFT, which in a few left the potential's cell as it was.", "In our tests the cohesive energies of 22 transition metals missed by 0.4 eV per atom on average, and a compound carries its elements' errors in proportion.", "In our tests the cohesive energies of Th to Cm missed by up to 1 eV per atom.", "The states at the Fermi level are averaged over about 0.1 eV.", "A label such as Se1 counts that element's sites, in the structure's order.", "Our list of phases has no other structure of this formula, so none was compared.", "Thorium has no stable isotope, so this crystal is radioactive.", "Without a U, r²SCAN+rVV10 can turn an insulating sulfide or selenide with moments into a metal, as r²SCAN did GaV₄S₈ in our tests, though most such metals had no gap in HSE06 either.", "r²SCAN+rVV10 can give a metal moments that are too large, or that the real one lacks, and can choose the wrong order."], "caution": "Some of these results are doubtful; see the notes after them.", "structure": {"cell": {"a": 4.255, "b": 14.92, "c": 11.062}, "sites": [["Rb", "4c", 0, 0.2593, 0.25], ["Mn", "4c", 0, 0.5349, 0.25], ["Th", "4a", 0, 0, 0], ["Se", "4c", 0, 0.9389, 0.25], ["Se", "8f", 0, 0.3714, 0.5621]], "relaxed_in": "r²SCAN+rVV10", "before_relaxation": {"source": "a calculated one from the Open Quantum Materials Database", "space_group": "Cmcm", "cell": {"a": 4.277, "b": 15.491, "c": 11.056}, "sites": [["Rb", "4c", 0, 0.257, 0.25], ["Mn", "4c", 0, 0.5297, 0.25], ["Th", "4a", 0, 0, 0], ["Se", "4c", 0, 0.938, 0.25], ["Se", "8f", 0, 0.3774, 0.5644]]}}, "values": {"formation_energy_eV_per_atom": -1.532, "energy_above_hull_meV_per_atom": 62, "cohesive_energy_eV_per_atom": 4.66, "band_gap_eV": 0.0, "states_at_fermi_level_per_eV_per_atom": 0.25, "unenhanced_sommerfeld_coefficient_mJ_per_K2_per_mol_of_atoms": 0.58, "density_g_per_cm3": 5.76, "volume_Å3_per_atom": 29.26, "magnetic_order": "ferromagnetic", "kind_of_order_is_decided_in_this_method": false, "net_moment_μB_per_formula_unit": 4.0, "formation_energy_with_spin_orbit_eV_per_atom": -1.53, "band_gap_with_spin_orbit_eV": 0.0, "states_at_fermi_level_with_spin_orbit_per_eV_per_atom": 0.24, "dimensions_of_bonding": 3, "is_polar": false, "nearest_neighbours_Å": {"Mn–Se": 2.51, "Th–Se": 2.91, "Rb–Se": 3.42}, "neighbours": {"Rb": "8 Se (2 at 3.42, 4 at 3.56 and 2 at 3.84 Å)", "Mn": "4 Se (2 at 2.51 and 2 at 2.56 Å) and 4 Th at 3.53 Å [MnSe₄ tetrahedron]", "Th": "6 Se (2 at 2.91 and 4 at 2.95 Å) and 4 Mn at 3.53 Å [ThSe₆ octahedron]", "Se1": "2 Mn at 2.56 Å (112° apart), 2 Th at 2.91 Å and 2 Rb at 3.42 Å", "Se2": "1 Mn at 2.51 Å, 2 Th at 2.95 Å and 3 Rb (2 at 3.56 and 1 at 3.84 Å)"}, "shortest_distances_of_other_pairs_Å": {"Rb–Mn": 3.97}, "lowest_mixture_of_other_formulas": [{"formula": "Rb2Th7Se15", "space_group": "P2_1/c", "share_of_atoms": 0.444, "formation_energy_eV_per_atom": -1.998}, {"formula": "Rb2Mn3Se4", "space_group": "Ibam", "share_of_atoms": 0.25, "formation_energy_eV_per_atom": -1.199, "structure_is_from": "the Materials Project"}, {"formula": "Rb2ThSe3", "space_group": "C2/m", "share_of_atoms": 0.222, "formation_energy_eV_per_atom": -1.828, "structure_is_from": "Alexandria"}, {"formula": "Mn", "share_of_atoms": 0.083}], "energy_above_that_mixture_meV_per_atom": 62}, "notes_on_the_results": {"notes": ["Through its 4 Se, Mn shares edges with 4 Th, and corners with 2 Mn (Mn–Se–Mn 112°). Through its 6 Se, Th shares edges with 4 Mn and 2 Th, and corners with 2 Th (Th–Se–Th 144°). That count leaves out Rb.", "The formation energy is relative to bcc Rb, antiferromagnetic δ-Mn (lower in r²SCAN+rVV10 than its usual form), fcc Th and trigonal Se.", "The magnetic order is undecided, since the lowest states are too close to rank with confidence.", "It has no gap, as the valence and conduction bands overlap, by at least 0.47 eV.", "With spin–orbit coupling it has no gap, as the valence and conduction bands, of both spins together, overlap by at least 0.45 eV. Without it there is none, as they overlap by at least 0.47 eV. The two overlaps come from different k-points, so a change in them needn't all be the coupling's."], "on_the_method": {"known_error": "On compounds with a large volume per atom in our tests, it missed measured formation enthalpies by 0.06 eV per atom and volumes by 1.7% on average. Its competing phases and elements may have used any of our builds. Put on one zero, their energies agreed within 0.13 meV per atom in nine of ten, but about one magnetic run in fifty ended in another state."}}, "run_times": {"relaxation_and_ground_state": ["The learned potential PET-OMat, first guess at the structure, which DFT may not use (12 atoms): 7 s on 4 vCPUs (AMD EPYC).", "Our DFT code, r²SCAN+rVV10 single point (12 atoms, 48 k-points, spin-polarised): 23 s on 4 vCPUs (Intel Xeon).", "Our DFT code, r²SCAN+rVV10 single point, 15 runs (spin-polarised): from 13 s (12 atoms, 162 k-points, light settings) to 2.5 min (48 atoms, 40 k-points, light settings) on 16 vCPUs (Intel Xeon), summing to 11 min.", "Our DFT code, r²SCAN+rVV10 relaxation (12 atoms, 120 k-points, spin-polarised, 6 steps): 29 s on 16 vCPUs (Intel Xeon).", "Our DFT code, r²SCAN+rVV10 single point with band energies, 4 runs (12 atoms, 288 k-points, spin-polarised): from 28 s (bands at 26 k-points) to 37 s (bands at 150 k-points) on 16 vCPUs (Intel Xeon), summing to 2.1 min.", "Our DFT code, r²SCAN+rVV10 single point with density of states (12 atoms, 81 k-points, 648-point k-mesh for the density of states, spin-polarised): 31 s on 16 vCPUs (Intel Xeon).", "Our DFT code, r²SCAN+rVV10+SOC single point with density of states (12 atoms, 81 k-points, 648-point k-mesh for the density of states): 2.0 min on 16 vCPUs (Intel Xeon).", "Our DFT code, r²SCAN+rVV10+SOC single point with band energies (12 atoms, 81 k-points, bands at 18 k-points): 50 s on 16 vCPUs (Intel Xeon).", "Together these used 4.6 vCPU-hours."]}}